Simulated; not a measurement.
{"formula": "CaNi2Sn2", "space_group": "I4/mmm", "property": "relaxed structure and formation energy", "method": {"name": "r²SCAN", "program": "dft", "known_error": "On alloys and other crystals with few anions or none in our tests, it missed measured formation enthalpies by 0.05 eV per atom and volumes by 1.5% on average. Its competing phases and elements may have used any of our builds. Put on one zero, their energies agreed within 0.13 meV per atom in nine of ten, but about one magnetic run in fifty ended in another state."}, "notes": ["A learned potential took the relaxation's first steps, and DFT finished it. No distortion of lower symmetry was looked for, except any that an order of spins or orbitals brings, so the crystal may be unstable against one.", "The values with spin–orbit coupling rest on a further run, with no atom moved. All the others leave it out.", "The hull is built from a list of measured and predicted phases of these elements, in the same method. Most of those were relaxed by a learned potential and then loosely by DFT, which in a few left the potential's cell as it was.", "In our tests the cohesive energies of 22 transition metals missed by 0.4 eV per atom on average, and a compound carries its elements' errors in proportion.", "The states at the Fermi level are averaged over about 0.1 eV.", "The formation energy is relative to fcc Ca, ferromagnetic fcc Ni and grey Sn.", "r²SCAN puts grey tin, the reference for Sn, about 0.1 eV per atom too far below white tin, the metal (against the real difference in Mehl et al., arXiv:2010.07168). So a metal's formation energy can be about 0.1 eV too high for each Sn atom, as our fit to measured intermetallics also finds, with a wide scatter. That changes its energy above the hull only where elemental Sn is a competing phase."], "structure": {"cell": {"a": 4.356, "c": 10.7}, "sites": [["Ca", "2a", 0, 0, 0], ["Ni", "4d", 0, 0.5, 0.25], ["Sn", "4e", 0, 0, 0.3638]], "relaxed_in": "r²SCAN", "before_relaxation": {"source": "a calculated one from the Open Quantum Materials Database", "space_group": "I4/mmm", "cell": {"a": 4.352, "c": 10.838}, "sites": [["Ca", "2a", 0, 0, 0], ["Ni", "4d", 0, 0.5, 0.25], ["Sn", "4e", 0, 0, 0.3656]]}}, "values": {"formation_energy_eV_per_atom": -0.361, "energy_above_hull_meV_per_atom": 54, "cohesive_energy_eV_per_atom": 3.94, "band_gap_eV": 0.0, "states_at_fermi_level_per_eV_per_atom": 0.6, "unenhanced_sommerfeld_coefficient_mJ_per_K2_per_mol_of_atoms": 1.42, "density_g_per_cm3": 6.46, "volume_Å3_per_atom": 20.3, "magnetic_order": "none", "formation_energy_with_spin_orbit_eV_per_atom": -0.361, "band_gap_with_spin_orbit_eV": 0.0, "states_at_fermi_level_with_spin_orbit_per_eV_per_atom": 0.6, "dimensions_of_bonding": 3, "is_polar": false, "nearest_neighbours_Å": {"Ni–Sn": 2.49, "Ca–Sn": 3.41}, "neighbours": {"Ca": "8 Sn at 3.41 Å and 8 Ni at 3.45 Å [2 more Sn at 3.89 Å]", "Ni": "4 Sn at 2.49 Å, 4 Ni at 3.08 Å and 4 Ca at 3.45 Å", "Sn": "4 Ni at 2.49 Å, 1 Sn at 2.92 Å and 4 Ca at 3.41 Å [1 more Ca at 3.89 Å]"}, "lowest_mixture_of_other_formulas": [{"formula": "Ni3Sn2", "space_group": "Pnma", "share_of_atoms": 0.4, "formation_energy_eV_per_atom": -0.215, "structure_is_from": "the Materials Project"}, {"formula": "CaSn", "space_group": "Cmcm", "share_of_atoms": 0.32, "formation_energy_eV_per_atom": -0.75, "structure_is_from": "the Materials Project"}, {"formula": "CaNi4Sn2", "space_group": "I4/mcm", "share_of_atoms": 0.28, "formation_energy_eV_per_atom": -0.316, "structure_is_from": "the Materials Project"}], "energy_above_that_mixture_meV_per_atom": 54}, "notes_on_the_results": {"notes": ["Another structure of this formula, one from Alexandria in space group C2/m, lies 31 meV per atom below the crystal. That structure has a formation energy of −0.391 eV per atom and 20.2 Å³ per atom, and is listed with 5 atoms in its primitive cell. On its own mesh of k-points, that structure's gap is zero in r²SCAN.", "The relaxed crystal is itself among the listed phases, one built by analogy with a form of CaNi₂Ge₂.", "No lower state came from starting with parallel or opposed spins. The first, coarse run had moments, which died in the relaxation."]}, "run_times": {"relaxation_and_ground_state": ["The learned potential PET-OMat, first guess at the structure, which DFT may not use (5 atoms): 7 s on 4 vCPUs (AMD EPYC).", "r²SCAN single point, 12 runs: from 6 s (5 atoms, 400 k-points, spin-polarised, light settings) to 19 s (10 atoms, 200 k-points, spin-polarised, light settings) on 4 vCPUs, summing to 2.5 min.", "r²SCAN relaxation, 2 runs (5 atoms, 400 k-points, spin-polarised, 5 steps): 21 to 24 s each on 4 vCPUs (Intel Xeon).", "r²SCAN single point with band energies (5 atoms, 512 k-points, bands at 184 k-points): 19 s on 4 vCPUs (Intel Xeon).", "r²SCAN single point with density of states (5 atoms, 243 k-points, 1,944-point k-mesh for the density of states): 13 s on 4 vCPUs (Intel Xeon).", "r²SCAN+SOC single point with density of states (5 atoms, 243 k-points, 1,944-point k-mesh for the density of states): 28 s on 16 vCPUs (Intel Xeon).", "Together these used 23 vCPU-minutes."]}}